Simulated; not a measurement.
{"formula": "SrHfRh2", "space_group": "P4/mmm", "property": "orbital make-up of the electronic states", "method": {"name": "r²SCAN, with Löwdin's projections of the states", "program": "our DFT code", "known_error": "In our tests on 61 crystals, our DFT code and VASP agreed within 0.05 eV on a centre and 1 point on a share nine times in ten, but another choice of orbitals often changes a share by 10 to 60% of itself, and typically moves a centre by 0.1 eV, or by 0.3 for an early metal's d and 0.7 for a metal's p."}, "notes": ["Our DFT code projects the states on free atoms' orbitals, made orthogonal by Löwdin's method, and our own script averages over energy, so counts and shares are approximate.", "A shell's centre is the mean energy of the middle 80% of its filled states, over all its element's atoms, and its marks are the means around their 10% and 90% points. Its count includes its share of the bonds, so a formally empty shell has one too.", "Energies are from the Fermi level, and states are counted down to −12 eV, or −17 for Hf 5d. A shell may have gaps between its marks, so its centre is a mean and needn't be a level. Weight in a distant band can pull a mark far out, and the centre too.", "Densities of states are of both spins, and are converged to about 5%, except beside narrow peaks and in dips. Those at the Fermi level are averaged over about 0.1 eV, so beside a steep edge they take in its tail.", "The rest of the states lies in shells that aren't named, such as most elements' outer s, or in no orbital, as between the atoms. Most metals' empty p shells aren't projected on, so their neighbours' counts and shares take in part of that weight.", "The empty d shell of Sr is projected on for the shares, and not for the counts.", "The d shell of Sr is wide enough to take in part of the neighbours' states, so its weight at the Fermi level can be too high.", "These states are calculated without spin–orbit coupling, which would split Hf 5d."], "structure": {"cell": {"a": 3.282, "c": 7.41}, "sites": [["Sr", "1a", 0, 0, 0], ["Hf", "1b", 0, 0, 0.5], ["Rh", "2h", 0.5, 0.5, 0.3]], "relaxed_in": "r²SCAN", "starting_structure": "a calculated one from the Alexandria database"}, "values": {"filled_shells": {"Hf 5d": {"electrons_per_atom": 2.8, "centre_eV": -2.97, "lower_mark_eV": -4.3, "upper_mark_eV": -0.8}, "Rh 4d": {"electrons_per_atom": 8.5, "centre_eV": -2.46, "lower_mark_eV": -3.8, "upper_mark_eV": -1.2}}, "states_at_the_fermi_level_per_eV_per_atom": 0.35, "mean_states_per_eV_per_atom_in_ranges_from_the_fermi_level": {"−1.5 to 0 eV": 0.73, "−0.3 to 0 eV": 0.4, "0 to 0.3 eV": 0.4, "0 to 1.5 eV": 0.57}, "shares_at_the_fermi_level_percent": {"Rh 4d": 33, "Hf 5d": 23, "Sr 4d": 20, "the rest": 23}, "states_at_the_fermi_level_per_eV_per_atom_of_its_element": {"Sr 4d": 0.28, "Hf 5d": 0.32, "Rh 4d": 0.23}}, "ground_state": {"method": "r²SCAN", "program": "our DFT code", "energy_above_hull_meV_per_atom": 56, "magnetic_order": "none"}, "notes_on_the_results": {"notes": ["Within 1.5 eV of the Fermi level the density of states, per eV and atom and averaged over about 0.1 eV, is highest (1.69) at −1.35 eV. Within 1.5 eV of the Fermi level it is lowest (0.33) at +0.05 eV."]}, "run_times": {"this_property": ["Our DFT code, r²SCAN single point with density of states, 2 runs (4 atoms, 605 k-points, 3,600-point k-mesh for the density of states): 22 to 27 s each on 4 vCPUs (AMD EPYC).", "Of these, the runs added for the analysis of the shells (methods run: r²SCAN) used 88 vCPU-seconds.", "Of these, the runs added for the analysis of the Fermi level (methods run: r²SCAN) used 1.8 vCPU-minutes.", "A calculation may also rest on runs that weren't added for it."]}}